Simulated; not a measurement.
{"film": "amorphous In–Ga–Zn oxide (In:Ga:Zn = 2:1:3)", "defect": "one H in an oxygen vacancy", "method": "Plane-wave PAW DFT in VASP 6.6.1, with the potentials In_d, Ga_d_GW, Zn, O and H, at 450 eV, in a periodic amorphous cell of about 72 metal atoms, made self-consistent at the one k-point (¼, ¼, ¼). Each run begins with a rough one in PBEsol, which in a charged cell gives a BRMIX warning, as it starts from neutral atoms. Every run is a single point at a structure that r²SCAN relaxed in our DFT code, in a cell that a learned potential had quenched. A defect's structure is a minimum from a search about one site. It needn't be the lowest there, nor its charge the stable one. The cell has one defect for about 100 O, and a uniform background cancels any charge. Its O are matched to the perfect film's by the least movement, which also names any vacant site, and a distance from the defect is from the nearest of that site and its H. r²SCAN and LAK are meta-GGAs, and HSE06 is a screened hybrid. A hyperfine coupling, as ESR or ENDOR sees it, is between the cell's one unpaired electron and a nucleus, with the atoms at rest, scalar relativity and no spin–orbit coupling. It has an isotropic (Fermi contact) part and a dipolar one, and its principal values include both. The core's polarisation is included for O, and left out for the metals. The nuclear g-factors are 5.586 for ¹H, −0.758 for ¹⁷O, 1.231 for ¹¹⁵In, 1.344 for ⁶⁹Ga and 0.350 for ⁶⁷Zn, from PySCF's table. An atom's spin is that within its own sphere, so the atoms' spins add up to less than one, and H's small sphere holds only about 37% of a neutral H atom's. The spread is the share of the atoms over which the spin lies, by the participation ratio of their spins' sizes. The pattern's standard deviation is that in field of all the ESR lines together, resolved splittings included, from the couplings of all the cell's In, Ga and H, taken as those isotopes, over all directions, at a g of 2 and in a much greater field. It isn't one line's width, and where one nucleus gives most of it, ESR may see separate lines. In, Ga and Zn count as bonded to O within 2.65, 2.35 and 2.5 Å, and to H within 2.45, 2.2 and 2.25, and H to O within 1.3.", "film's_making": "The film is modelled by 7 cubic, periodic and stoichiometric cells of 162 atoms, with no surface and no hydrogen of their own. A learned potential cooled each from a melt, at 10 K/ps from 1,900 to 700 K, at no pressure. 3 more of this film's cells were dropped for beginning to crystallise. r²SCAN relaxed the cells to zero pressure, though a cube keeps a shear stress of about 1 GPa, and aged them: it put a vacancy (neutral, and +2) or a proton at each O, or a hydride beside each metal atom, relaxed, undid that and relaxed again, and kept any form that was over 0.04 eV lower with no O–O or metal–metal bond. A wider search can still find lower ones. A sputtered or ALD film isn't made so, and its structure may differ.", "known_errors": "Such a form is almost never the stable one, and many sites have none. Of about 2,100, 99% lay over the mean of the two neighbouring charges in HSE06, and a neutral H atom by 1.7 to 3.2 eV. In eight small radicals in r²SCAN, each element's largest principal values were on average within 3% of those of PySCF with all electrons. In another, whose spin lies in a p orbital of O, r²SCAN's isotropic part there was 50% too large, and HSE06's 4%. At a Zn with spin in its d shell, the core's term that is left out can exceed the isotropic coupling. In six defects' cells in r²SCAN, four k-points moved the largest isotropic coupling by at most 3%, though in three the gap closed, so a larger cell, which wasn't tried, might not hold the electron so. LAK's and HSE06's values are at r²SCAN's structure, and would differ at their own. No second code has repeated a film.", "lab_check": "Against the largest principal values at ten nuclei, of interstitial Zn in ZnSe, H in CaF₂, muonium in MgO and the radicals ZnH, GaO and InO, HSE06's median miss was 5%, with eight within 30%, which passes our bars of 15% and three quarters. r²SCAN's was 5%, and LAK's 6%. But the only Ga and In among them, in GaO and InO, were 46 and 68% too small in HSE06, 30 and 44% in r²SCAN, and 10 and 12% in LAK. We found no measured coupling of a vacancy, or in a film.", "series": "Hyperfine couplings: single H atoms in oxygen vacancies in amorphous In–Ga–Zn oxide (In:Ga:Zn = 2:1:3)", "cell": {"name": "cell 4, site 117", "atoms_with_no_defect": "In24 Ga12 Zn36 O90", "side_Å": 12.63, "film's_density_g/cm³": 6.06}, "charge": "0", "hydrogen_is": "H on metal", "metals_about_the_vacant_site_in_the_perfect_film": "In2Zn2", "atoms_within_4_Å_of_the_defect_or_described_below,_by_their_numbers_in_this_cell,_xyz_in_Å": "the vacant site: -1.50 0.66 0.31; H 161: 0.00 0.00 0.00; Zn 39: -0.64 -1.05 1.04; Zn 65: -0.62 0.84 -1.36; In 17: -3.33 0.55 1.11; In 20: -0.75 2.80 1.36; O 77: -1.97 -0.60 2.45; O 88: 0.13 2.51 -0.60; O 127: -2.47 2.05 2.39; O 117: -0.73 -0.73 -2.51; O 129: 0.33 1.36 2.50; O 96: 0.77 -1.63 2.24; Zn 49: -1.02 -2.33 -1.49; O 100: -1.91 -2.28 0.25; O 134: -2.02 1.66 -2.52; Zn 71: 1.97 2.43 -0.12; O 140: 2.44 -2.08 -0.53; O 73: -2.02 3.93 0.12; O 128: -4.59 1.87 -0.12; Zn 48: 2.35 -2.07 1.36; In 4: -3.29 3.08 -1.43; In 21: -1.23 0.83 3.88; O 106: 2.04 0.90 -2.91; O 133: 3.53 1.22 0.01; Zn 52: 0.79 -0.30 -3.66; Zn 40: 1.59 -0.29 3.45; O 125: -4.74 -0.78 2.08; In 18: -5.61 0.93 -1.79; Zn 62: -5.98 2.83 0.93", "about_this_form": ["In r²SCAN this form's highest filled level lies over the conduction edge or within 0.3 eV of it, so in a larger cell the band may take its electrons.", "The perfect film here is a lower form of the cell, to which the search for this defect led."], "electrons": "one more than O²⁻, OH⁻, H⁻ and H₂ need", "energy_over_the_mean_of_the_two_neighbouring_charges'_forms_in_HSE06_in_dft,_which_is_positive_if_this_form_is_never_the_stable_one_eV": 0.3, "spin's_spread": {"r²SCAN": 0.04, "LAK": 0.036, "HSE06": 0.03}, "atom_with_the_most_spin_in_its_sphere": {"r²SCAN": "In 17", "LAK": "In 17", "HSE06": "In 17"}, "nuclei,_which_are_any_H_and_the_atoms_with_the_most_spin_or_contact_density": [{"nucleus": "¹H of atom 161", "neighbours_(and_how_many_O_each_metal_has)": "Zn at 1.62 Å (3 O), Zn at 1.71 Å (3 O); nearest O at 2.58 and 2.71 Å", "spin_in_s,_p_and_d": {"r²SCAN": "0.018 0.000 0.000", "LAK": "0.018 0.000 0.000", "HSE06": "0.016 0.000 0.000"}, "isotropic_coupling_MHz": {"r²SCAN": 70.1, "LAK": 69.0, "HSE06": 60.9}, "principal_values_MHz": {"r²SCAN": [68.7, 69.4, 72.2], "LAK": [67.6, 68.2, 71.3], "HSE06": [59.2, 59.8, 63.6]}}, {"nucleus": "¹¹⁵In of atom 17", "neighbours": "O at 2.15, 2.17, 2.20 and 2.23 Å; nearest metal Zn at 3.13 Å", "from_the_defect_Å": 2.0, "in_the_perfect_film": "O at 2.09, 2.11, 2.13, 2.16 and 2.24 Å; nearest metal Zn at 3.00 Å", "moved_from_there_Å": 0.19, "spin_in_s,_p_and_d": {"r²SCAN": "0.158 0.063 0.003", "LAK": "0.173 0.071 0.000", "HSE06": "0.190 0.062 0.006"}, "isotropic_coupling_MHz": {"r²SCAN": 5056, "LAK": 5365, "HSE06": 5491}, "principal_values_MHz": {"r²SCAN": [4990, 4993, 5184], "LAK": [5286, 5293, 5515], "HSE06": [5419, 5423, 5631]}}, {"nucleus": "¹⁷O of atom 128", "neighbours_(and_how_many_O_each_metal_has)": "Zn at 1.99 Å (4 O), In at 2.18 Å (5 O), In at 2.20 Å (4 O), In at 2.21 Å (6 O)", "from_the_defect_Å": 3.35, "in_the_perfect_film": "Zn at 2.02 Å (4 O), In at 2.16 Å (5 O), In at 2.20 Å (5 O), In at 2.23 Å (6 O)", "moved_from_there_Å": 0.13, "spin_in_s,_p_and_d": {"r²SCAN": "0.014 0.057 0.000", "LAK": "0.014 0.066 0.000", "HSE06": "0.016 0.058 0.000"}, "isotropic_coupling_MHz": {"r²SCAN": -132, "LAK": -131, "HSE06": -142}, "principal_values_MHz": {"r²SCAN": [-121, -121, -154], "LAK": [-120, -120, -154], "HSE06": [-130, -130, -166]}}, {"nucleus": "¹⁷O of atom 77", "neighbours_(and_how_many_O_each_metal_has)": "Zn at 1.98 Å (3 O), In at 2.09 Å (5 O), In at 2.16 Å (6 O), In at 2.23 Å (4 O)", "from_the_defect_Å": 2.53, "in_the_perfect_film": "Zn at 2.00 Å (4 O), In at 2.06 Å (5 O), In at 2.15 Å (6 O), In at 2.24 Å (5 O)", "moved_from_there_Å": 0.24, "spin_in_s,_p_and_d": {"r²SCAN": "0.005 0.041 0.000", "LAK": "0.005 0.044 0.000", "HSE06": "0.006 0.044 0.000"}, "isotropic_coupling_MHz": {"r²SCAN": -44.0, "LAK": -46.3, "HSE06": -49.2}, "principal_values_MHz": {"r²SCAN": [-35.7, -35.9, -60.5], "LAK": [-37.8, -37.9, -63.0], "HSE06": [-39.8, -40.1, -67.5]}}, {"nucleus": "⁶⁷Zn of atom 62", "neighbours": "O at 1.89, 1.99, 2.02 and 2.04 Å; nearest metal In at 3.03 Å", "from_the_defect_Å": 5.02, "in_the_perfect_film": "O at 1.89, 2.02, 2.03 and 2.04 Å; nearest metal In at 3.03 Å", "moved_from_there_Å": 0.07, "spin_in_s,_p_and_d": {"r²SCAN": "0.006 0.005 0.000", "LAK": "0.006 0.005 0.001", "HSE06": "0.006 0.004 0.000"}, "isotropic_coupling_MHz": {"r²SCAN": 29.1, "LAK": 25.6, "HSE06": 25.6}, "principal_values_MHz": {"r²SCAN": [28.1, 28.2, 30.8], "LAK": [24.6, 24.8, 27.5], "HSE06": [24.7, 24.9, 27.3]}}, {"nucleus": "¹¹⁵In of atom 18", "neighbours": "O at 2.06, 2.10, 2.15, 2.18 and 2.21 Å; nearest metal Zn at 3.07 Å", "from_the_defect_Å": 4.63, "in_the_perfect_film": "O at 2.05, 2.11, 2.15, 2.19 and 2.20 Å; nearest metal Zn at 3.06 Å", "moved_from_there_Å": 0.02, "spin_in_s,_p_and_d": {"r²SCAN": "0.003 0.000 0.000", "LAK": "0.003 -0.001 0.000", "HSE06": "0.003 0.000 0.000"}, "isotropic_coupling_MHz": {"r²SCAN": 109, "LAK": 76, "HSE06": 90}, "principal_values_MHz": {"r²SCAN": [108, 109, 111], "LAK": [75, 76, 78], "HSE06": [89, 89, 92]}}, {"nucleus": "¹¹⁵In of atom 4", "neighbours": "O at 2.11, 2.17, 2.18, 2.19, 2.21 and 2.23 Å; nearest metal Zn at 2.88 Å", "from_the_defect_Å": 3.48, "in_the_perfect_film": "O at 2.11, 2.16, 2.18, 2.19, 2.23 and 2.23 Å; nearest metal Zn at 2.89 Å", "moved_from_there_Å": 0.03, "spin_in_s,_p_and_d": {"r²SCAN": "0.002 0.000 0.000", "LAK": "0.002 -0.001 0.000", "HSE06": "0.002 0.000 0.000"}, "isotropic_coupling_MHz": {"r²SCAN": 74.0, "LAK": 48.2, "HSE06": 63.4}, "principal_values_MHz": {"r²SCAN": [72.5, 73.1, 76.3], "LAK": [46.9, 47.6, 50.0], "HSE06": [61.4, 62.0, 66.7]}}], "ESR_pattern's_standard_deviation_mT": {"whole": {"r²SCAN": 519.3, "LAK": 550.8, "HSE06": 563.8}, "without_the_nucleus_that_adds_most": {"r²SCAN": 21.4, "LAK": 14.6, "HSE06": 17.1}}, "run_times": ["r²SCAN single point with spin, and hyperfine couplings, in VASP (162 atoms): 2,137 s on 16 vCPUs (AMD EPYC).", "LAK single point with spin, and hyperfine couplings, in VASP (162 atoms): 2,067 s on 16 vCPUs (Intel Xeon).", "HSE06 single point with spin, and hyperfine couplings, in VASP (162 atoms): 4,697 s on 32 vCPUs (AMD EPYC)."]}